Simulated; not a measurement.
{"formula": "Ca2Au3Sn", "space_group": "Fmmm", "property": "relaxed structure and formation energy", "method": {"name": "r²SCAN", "program": "dft", "known_error": "On alloys and other crystals with few anions or none in our tests, it missed measured formation enthalpies by 0.05 eV per atom and volumes by 1.5% on average. Its competing phases and elements may have used any of our builds. Put on one zero, their energies agreed within 0.13 meV per atom in nine of ten, but about one magnetic run in fifty ended in another state."}, "notes": ["A learned potential took the relaxation's first steps, and DFT finished it. No distortion of lower symmetry was looked for, except any that an order of spins or orbitals brings, so the crystal may be unstable against one.", "The values with spin–orbit coupling rest on a further run, with no atom moved. All the others leave it out.", "The hull is built from a list of measured and predicted phases of these elements, in the same method. Most of those were relaxed by a learned potential and then loosely by DFT, which in a few left the potential's cell as it was.", "In our tests the cohesive energies of 22 transition metals missed by 0.4 eV per atom on average, and a compound carries its elements' errors in proportion.", "The states at the Fermi level are averaged over about 0.1 eV.", "A label such as Ca1 counts that element's sites, in the structure's order.", "The formation energy is relative to fcc Ca, fcc Au and grey Sn.", "Our list of phases has no other structure of this formula, so none was compared.", "r²SCAN puts grey tin, the reference for Sn, about 0.1 eV per atom too far below white tin, the metal (against the real difference in Mehl et al., arXiv:2010.07168). So a metal's formation energy can be about 0.1 eV too high for each Sn atom, as our fit to measured intermetallics also finds, with a wide scatter. That changes its energy above the hull only where elemental Sn is a competing phase."], "values": {"formation_energy_eV_per_atom": -0.725, "energy_above_hull_meV_per_atom": 58, "cohesive_energy_eV_per_atom": 3.67, "band_gap_eV": 0.0, "states_at_fermi_level_per_eV_per_atom": 0.28, "unenhanced_sommerfeld_coefficient_mJ_per_K2_per_mol_of_atoms": 0.66, "density_g_per_cm3": 9.36, "volume_Å3_per_atom": 23.35, "magnetic_order": "none", "formation_energy_with_spin_orbit_eV_per_atom": -0.729, "band_gap_with_spin_orbit_eV": 0.0, "states_at_fermi_level_with_spin_orbit_per_eV_per_atom": 0.3, "dimensions_of_bonding": 3, "is_polar": false, "nearest_neighbours_Å": {"Au–Sn": 2.7, "Ca–Au": 3.24}, "neighbours": {"Ca1": "8 Au (4 at 3.26 and 4 at 3.28 Å), 4 Sn at 3.28 Å and 2 Ca at 3.61 Å", "Ca2": "10 Au (4 at 3.24, 2 at 3.25 and 4 at 3.31 Å), 2 Sn at 3.31 Å and 2 Ca at 3.44 and 3.79 Å", "Au1": "1 Sn at 2.73 Å, 2 Au at 2.76 Å and 6 Ca (2 at 3.25 and 4 at 3.26 Å)", "Au2": "1 Sn at 2.70 Å, 2 Au at 2.74 and 2.76 Å and 6 Ca (2 at 3.24, 2 at 3.28 and 2 at 3.31 Å)", "Sn": "3 Au (2 at 2.70 and 1 at 2.73 Å) and 6 Ca (4 at 3.28 and 2 at 3.31 Å)"}, "lowest_mixture_of_other_formulas": [{"formula": "CaAu2", "space_group": "Imma", "share_of_atoms": 0.5, "formation_energy_eV_per_atom": -0.763, "structure_is_from": "the Materials Project"}, {"formula": "CaAuSn", "space_group": "Pnma", "share_of_atoms": 0.5, "formation_energy_eV_per_atom": -0.802, "structure_is_from": "the Materials Project"}], "energy_above_that_mixture_meV_per_atom": 58}, "structure": {"cell": {"a": 7.226, "b": 9.443, "c": 16.425}, "sites": [["Ca", "8f", 0.25, 0.25, 0.25], ["Ca", "8g", 0.2379, 0, 0], ["Au", "8i", 0, 0, 0.1681], ["Au", "16m", 0, 0.248, 0.4165], ["Sn", "8i", 0, 0, 0.3346]], "relaxed_in": "r²SCAN", "before_relaxation": {"source": "a calculated one from the Alexandria database", "space_group": "Fmmm", "cell": {"a": 7.234, "b": 9.55, "c": 16.596}, "sites": [["Ca", "8f", 0.25, 0.25, 0.25], ["Ca", "8g", 0.2384, 0, 0], ["Au", "8i", 0, 0, 0.168], ["Au", "16m", 0, 0.2476, 0.4164], ["Sn", "8i", 0, 0, 0.3344]]}}, "notes_on_the_results": {"notes": ["No lower state came from starting with parallel spins.", "Its electrons could fill whole bands, but these overlap the next by at least 1.35 eV."]}, "run_times": {"relaxation_and_ground_state": ["The learned potential PET-MAD, first guess at the structure, which DFT may not use (12 atoms): 16 s on 4 vCPUs (AMD EPYC).", "r²SCAN single point, 4 runs (12 atoms): from 21 s (135 k-points, light settings) to 32 s (135 k-points, spin-polarised, light settings) on 4 vCPUs (Intel Xeon), summing to 1.8 min.", "r²SCAN single point (12 atoms, 320 k-points): 20 s on 16 vCPUs (Intel Xeon).", "r²SCAN relaxation, 2 runs (12 atoms, 5 steps): 18 s (189 k-points) and 28 s (320 k-points) on 16 vCPUs (Intel Xeon).", "r²SCAN single point with band energies (12 atoms, 189 k-points, bands at 137 k-points): 30 s on 16 vCPUs (Intel Xeon).", "r²SCAN single point with density of states (12 atoms, 63 k-points, 504-point k-mesh for the density of states): 8 s on 16 vCPUs (AMD EPYC).", "r²SCAN+SOC single point with density of states (12 atoms, 63 k-points, 504-point k-mesh for the density of states): 50 s on 16 vCPUs (Intel Xeon).", "Together these used 49 vCPU-minutes."]}}